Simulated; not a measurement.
{"formula": "Zr2NbZn", "space_group": "P4/mmm", "property": "surface energy and work function", "of": {"face": "(0 0 1)", "terminations": ["Zn, with Zr at 1.61 Å beneath it as cut", "Zr, with Nb at 1.62 Å beneath it as cut"]}, "method": {"name": "r²SCAN on a slab", "program": "dft", "known_error": "In our r²SCAN tests, work functions were 0.2 eV too low on average and up to 0.7 (37 faces of 16 crystals), and five elements' mean surface energies within 21% of measurement; compounds' are untested."}, "notes": ["The surface stress is rough: in our test on one face of a metal, it went from 0.8 to 1.9 N/m with the mesh and the thickness.", "The cut breaks 33.3 Zr–Zn (2.93 Å), 8.3 Nb–Zn (3.23 Å) and 8.3 Zr–Zr (3.22 Å) bonds per nm², for the two new faces together.", "The slab's two sides differ, so its energy and stress are their means, and any pair of numbers is in the order of the terminations.", "The slab is bare and stoichiometric. A learned potential (PET-OMat) chose its cut and starting positions, from which r²SCAN relaxed it, with its middle held. A reconstruction may have been missed, and no other thickness was tried."], "values": {"mean_surface_energy_J_per_m2": 1.57, "work_function_eV": [4.42, 3.21], "mean_tensile_surface_stress_averaged_over_directions_N_per_m": 1.1, "outer_atoms_move_out_from_slab_middle_A": [{"Zn": -0.14}, {"Zr": -0.05}]}, "structure": {"cell": {"a": 3.464, "c": 6.461}, "sites": [["Zr", "2g", 0, 0, 0.2509], ["Nb", "1c", 0.5, 0.5, 0], ["Zn", "1d", 0.5, 0.5, 0.5]], "relaxed_in": "r²SCAN", "starting_structure": "a calculated one from the Alexandria database", "slab": {"atoms": 8, "thickness_A": 12.9, "surface_cell": {"a": 3.46, "b": 3.46, "gamma": 90.0}}}, "ground_state": {"method": "r²SCAN", "program": "dft", "energy_above_hull_meV_per_atom": 55, "magnetic_order": "none"}, "notes_on_the_results": {"notes": ["Another cut of this face gives 1.63 J/m²."]}, "run_times": {"this_property": ["The learned potential PET-OMat, first guess at the structure, which DFT may not use (4 atoms): 14 s on 4 vCPUs (AMD EPYC).", "The learned potential PET-OMat, screening and relaxations of candidate slabs, 3 runs (at most 112 atoms): from 29 s (1 face) to 1.9 min (14 faces) on 16 vCPUs (AMD EPYC), summing to 3.0 min.", "r²SCAN relaxation in a fixed cell (8 atoms, 121 k-points, cell with vacuum, 4 steps): 30 s on 4 vCPUs (Intel Xeon).", "r²SCAN relaxation in a fixed cell, 4 runs (cell with vacuum): from 34 s (16 atoms, 66 k-points, 5 steps) to 3.2 min (40 atoms, 33 k-points, 6 steps) on 16 vCPUs (Intel Xeon), summing to 5.6 min.", "r²SCAN single point, 5 runs: from 27 s (4 atoms, 2,816 k-points) to 1.8 min (8 atoms, 1,408 k-points) on 4 vCPUs, summing to 4.9 min.", "r²SCAN single point, 5 runs: from 18 s (8 atoms, 1,408 k-points) to 85 s (20 atoms, 144 k-points, cell with vacuum) on 16 vCPUs, summing to 3.6 min.", "Together these used 3.6 vCPU-hours.", "These runs were for 5 cuts of its faces together."]}}